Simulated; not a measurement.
{"formula": "CoPt", "space_group": "I4_1/amd", "property": "optical response and colour of a metal", "method": {"name": "r²SCAN", "program": "dft", "known_error": "In our tests on 21 metals, its reflectance near 633 nm missed the measured one by 4 percentage points in the median, but by 19 to 28 in copper, TiN and AuAl₂, and in an earlier test by 38 in VN."}, "notes": ["The spectrum is that of independent particles, without local fields or spin–orbit coupling. The free electrons' damping isn't calculated, but taken as 0.1 eV. The transitions between bands are smeared by 0.1 eV, and their lifetimes, which would smooth peaks and dips, are left out.", "A reflectance is a flat surface's at normal incidence, and the colour is that of its mirror reflection in daylight. They and ε are means over polarisations. The film is free-standing and has that mean ε, and the sunlight is AM1.5G. The sphere is far smaller than the wavelength, and a value for a range is a mean over photon energy.", "These are the figures of the magnetic order that is given, and can change much with that order. The plasma energy and colour can be far off if the moments are false.", "The lowest plasmon is taken as the first energy at which ε₁ rises through zero with an ε₂ under 2, or under 5 if that zero is sharp.", "The remaining notes are on the crystal's structure and ground state.", "r²SCAN puts the magnetic metals Cr, Fe and Co too low in energy beside many of their compounds, so one that has been made can seem unstable, most of all where that element is among its competing phases.", "r²SCAN can give a metal moments that are too large, or that the real one lacks, and can choose the wrong order."], "caution": "The crystal's structure or ground state is in some doubt; see the notes after the results.", "values": {"unscreened_plasma_energy_of_free_electrons_eV": 6.12, "least_unscreened_plasma_energy_over_polarisations_eV": 5.91, "polarisation_of_plasmon_and_onset": "none, as they are those of the mean ε", "lowest_plasmon_eV": null, "interband_onset_eV": null, "reflectance_percent": {"450 nm": 62, "550 nm": 66, "633 nm": 67, "650 nm": 66}, "permittivity_at_633_nm": {"ε1": -10, "ε2": 29}, "interband_ε2": {"0.5 eV": 78, "0.75 eV": 52, "1 eV": 41, "1.25 eV": 36, "1.5 eV": 33, "2 eV": 28, "3 eV": 15, "5 eV": 5.9}, "plasmonic_quality_−ε1/ε2_at_633_nm": 0.35, "colour_CIELAB": {"L*": 85, "a*": 1, "b*": 3, "C*": 3}, "sunlight_absorbed_by_an_opaque_piece_percent": 31, "daylight_through_a_10_nm_film_percent": 17, "width_of_hyperbolic_range_eV": 0.0, "absorption_of_a_small_sphere_in_water_um2_per_um3": {"400 to 700 nm": 12, "700 to 1350 nm": 3.7}, "mean_interband_ε2_from_800_to_2500_nm": 45}, "structure": {"origin_choice": 2, "cell": {"a": 3.788, "c": 7.453}, "sites": [["Co", "4a", 0, 0.75, 0.125], ["Pt", "4b", 0, 0.25, 0.375]], "relaxed_in": "r²SCAN", "starting_structure": "a calculated one from the Alexandria database"}, "ground_state": {"method": "r²SCAN", "program": "dft", "energy_above_hull_meV_per_atom": 43, "magnetic_order": "ferromagnetic"}, "notes_on_the_results": {"notes": ["The free electrons' plasma energy is 6.12 eV (5.9 across c and 6.5 along c). The mean ε₁ first rises through zero at 7.17 eV, but with an ε₂ of 3.3 that is too damped to count as a plasmon. With such a loss a zero counts only if its width is under a fifth of its energy, and this one's width is 3.40 eV. The mean ε has no plasmon up to 24 eV.", "The mean ε₂ of the transitions between bands is already over 1 at 0.3 eV, the lowest energy that is looked at, so no onset is given.", "The absorption of a small sphere of it in water has no strong, clear peak between 0.5 and 5 eV, but rises to 89 μm² per μm³ by 5 eV. The sphere's plasmon needs ε₁ near −3.5 and a small ε₂.", "From 7.12 eV to 7.26 eV, ε₁ is negative for one polarisation and positive for another. But to count as hyperbolic it has to be larger in size than ε₂ in both, and no such range is 0.05 eV wide. Within that stretch it comes nearest at 7.20 eV, where ε is 0.16 + 3.4i across c and −0.15 + 3.3i along c.", "The remaining notes are on the crystal's structure and ground state.", "Another structure of this formula, a measured one (COD 1525472) in space group P4/mmm, lies 40 meV per atom below the crystal."]}, "run_times": {"this_property": ["r²SCAN single point with independent-particle optics (4 atoms, 3,888 k-points, 972-point k-mesh for the optics, 77 bands, k·p interpolation between the k-points, spin-polarised): 2.0 min on 4 vCPUs (AMD EPYC)."]}}